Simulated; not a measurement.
{"formula": "InTaO4", "space_group": "P2/c", "property": "each d shell's own U and V, and the gap and moments with them", "method": {"name": "linear response for U and V in r²SCAN, starting from the crystal as relaxed in r²SCAN", "program": "dft", "settings": {"element": "Ta"}, "run_in": "r²SCAN+U+V", "as_run": ["The DFT code calculated U and V by linear response in r²SCAN, without spin and with no atom moved, and repeated that until they were self-consistent."], "by_quantity": ["band gap: r²SCAN with its own U and V"], "in_general": "U, the repulsion within a d shell, and V, that with the ligands' p shells, come from their occupations' response to shifted levels, self-consistently in r²SCAN, on the ground state's structure and magnetic order. A U belongs to its functional and orbitals, here the 2+ ions'. Gaps missed measured ones by 0.4 eV on average in chlorides, bromides and chalcogenides, and 1 in oxides. MnF₂'s is over 3 eV too narrow. The DFT code calculates the states, their responses and each U and V. Our own scripts take means, gaps and orbitals' shares from its outputs, and the middle of any V that it gives only as a range.", "caveats": ["U and V are calculated, but the orbitals on which they act were chosen here partly for giving gaps nearer to some measured ones, perhaps including this crystal's."]}, "notes": ["The DFT code calculated U and V by linear response in r²SCAN, without spin and with no atom moved, and repeated that until they were self-consistent."], "values": {"mean_U_by_linear_response_in_r²SCAN_in_eV": 3.66, "mean_V_to_the_ligands_by_linear_response_in_r²SCAN_in_eV": 1.02, "band_gap_by_r²SCAN+U+V_in_eV": 4.62, "band_gap_by_r²SCAN+U_with_its_own_U_and_no_V_in_eV": 4.56, "largest_moment_of_an_atom_by_r²SCAN+U+V_in_μB": 0}, "structure": {"cell": {"a": 4.843, "b": 5.799, "c": 5.168, "beta": 91.31}, "sites": [["In", "2e", 0, 0.1772, 0.25], ["Ta", "2f", 0.5, 0.6733, 0.25], ["O", "4g", 0.2404, 0.1202, 0.5994], ["O", "4g", 0.2856, 0.3969, 0.0633]], "relaxed_in": "r²SCAN", "starting_structure": "a measured one from the Crystallography Open Database"}, "notes_on_the_results": {"notes": ["U: Ta 3.66 eV. V: Ta–O 1.17 eV at 1.89 Å and 0.87 eV at 2.13 Å, with 1.03 eV at lengths between.", "Raising the d levels of one Ta atom drives electrons out of its shell at 0.309 per eV with the potential held, and at 0.155 once the other electrons have responded. U is roughly the difference of those two rates' reciprocals.", "Occupations of the natural d orbitals, out of 1: Ta, 2.55 electrons, 0.32 × 2, 0.23, 0.20 × 2 of each spin.", "Band gap: U and V give 4.62 eV, the same U alone gives 4.56 eV, and plain r²SCAN gives 4.25 eV.", "Within 0.3 eV of the k-mesh's band edges, the valence band is 97% O p, and the conduction band 29% Ta d, 10% O p and 60% other orbitals. Here d is counted on the 2+ ions' orbitals, and the other orbitals are all the rest, such as s bands and the other cations' empty shells."]}, "run_times": {"this_calculation": ["r²SCAN+U+V self-consistent Hubbard parameters by DFPT with ground states and bands (12 atoms, 12 k-points, 16-point q-mesh): 5.4 min on 16 vCPUs (Intel Xeon)."]}}